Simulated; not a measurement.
{"formula": "Sr4CuAg3", "space_group": "Pmm2", "property": "orbital make-up of the electronic states", "method": {"name": "r²SCAN, with Löwdin's projections of the states", "program": "our DFT code", "known_error": "In our tests on 61 crystals, our DFT code and VASP agreed within 0.05 eV on a centre and 1 point on a share nine times in ten, but another choice of orbitals often changes a share by 10 to 60% of itself, and typically moves a centre by 0.1 eV, or by 0.3 for an early metal's d and 0.7 for a metal's p."}, "notes": ["Our DFT code projects the states on free atoms' orbitals, made orthogonal by Löwdin's method, and our own script averages over energy, so counts and shares are approximate.", "A shell's centre is the mean energy of the middle 80% of its filled states, over all its element's atoms, and its marks are the means around their 10% and 90% points. Its count includes its share of the bonds, so a formally empty shell has one too.", "Energies are from the Fermi level, and states are counted down to −12 eV. A shell may have gaps between its marks, so its centre is a mean and needn't be a level. Weight in a distant band can pull a mark far out, and the centre too.", "Densities of states are of both spins, and are converged to about 5%, except beside narrow peaks and in dips. Those at the Fermi level are averaged over about 0.1 eV, so beside a steep edge they take in its tail.", "The rest of the states lies in shells that aren't named, such as most elements' outer s, or in no orbital, as between the atoms. Most metals' empty p shells aren't projected on, so their neighbours' counts and shares take in part of that weight.", "The empty d shell of Sr is projected on for the shares, and not for the counts.", "The d shell of Sr is wide enough to take in part of the neighbours' states, so its weight at the Fermi level can be too high."], "values": {"filled_shells": {"Cu 3d": {"electrons_per_atom": 9.9, "centre_eV": -2.7, "lower_mark_eV": -2.9, "upper_mark_eV": -2.5}, "Ag 4d": {"electrons_per_atom": 9.9, "centre_eV": -5.09, "lower_mark_eV": -5.5, "upper_mark_eV": -4.5}}, "states_at_the_fermi_level_per_eV_per_atom": 0.59, "mean_states_per_eV_per_atom_in_ranges_from_the_fermi_level": {"−1.5 to 0 eV": 0.35, "−0.3 to 0 eV": 0.51, "0 to 0.3 eV": 0.6, "0 to 1.5 eV": 0.91}, "shares_at_the_fermi_level_percent": {"Sr 4d": 59, "Ag 4d": 2, "Cu 3d": 1, "the rest": 38}, "states_at_the_fermi_level_per_eV_per_atom_of_its_element": {"Sr 4d": 0.71, "Cu 3d": 0.052, "Ag 4d": 0.03}}, "structure": {"cell": {"a": 4.465, "b": 4.667, "c": 11.829}, "sites": [["Sr", "1a", 0, 0, 0], ["Sr", "1b", 0, 0.5, 0.2856], ["Sr", "1c", 0.5, 0, 0.5085], ["Sr", "1d", 0.5, 0.5, 0.7832], ["Cu", "1a", 0, 0, 0.7041], ["Ag", "1b", 0, 0.5, 0.5854], ["Ag", "1c", 0.5, 0, 0.2136], ["Ag", "1d", 0.5, 0.5, 0.0736]], "relaxed_in": "r²SCAN", "starting_structure": "a calculated one from the Alexandria database"}, "ground_state": {"method": "r²SCAN", "program": "our DFT code", "energy_above_hull_meV_per_atom": 20, "magnetic_order": "none"}, "notes_on_the_results": {"notes": ["Within 1.5 eV of the Fermi level the density of states, per eV and atom and averaged over about 0.1 eV, is highest (1.24) at +1.35 eV. Within 1.5 eV of the Fermi level it is lowest (0.14) at −1.20 eV."]}, "run_times": {"this_property": ["Our DFT code, r²SCAN single point with density of states, 2 runs (8 atoms, 192 k-points, 1,260-point k-mesh for the density of states): 49 to 56 s each on 16 vCPUs (AMD EPYC).", "Of these, the runs added for the analysis of the shells (methods run: r²SCAN) used 13 vCPU-minutes.", "Of these, the runs added for the analysis of the Fermi level (methods run: r²SCAN) used 15 vCPU-minutes.", "A calculation may also rest on runs that weren't added for it."]}}